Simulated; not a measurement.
{"formula": "Na2MgP2O7", "space_group": "R32", "property": "relaxed structure and formation energy", "method": {"name": "r²SCAN", "program": "dft", "known_error": "On oxides and halides in our tests, it missed measured formation enthalpies by 0.07 eV per atom and volumes by 1% on average. Its competing phases and elements may have used any of our builds. Put on one zero, their energies agreed within 0.13 meV per atom in nine of ten, but about one magnetic run in fifty ended in another state."}, "notes": ["A learned potential took the relaxation's first steps, and DFT finished it. No distortion of lower symmetry was looked for, except any that an order of spins or orbitals brings, so the crystal may be unstable against one.", "The hull is built from a list of measured and predicted phases of these elements, in the same method. Most of those were relaxed by a learned potential and then loosely by DFT, which in a few left the potential's cell as it was.", "A label such as O1 counts that element's sites, in the structure's order.", "The formation energy is relative to bcc Na, hcp Mg, black P (measured enthalpies usually start from red P or else from white P, which lies higher) and O₂ molecules.", "The gap in r²SCAN is typically 20 to 30% too narrow, by our tests."], "structure": {"cell": {"a": 5.33, "c": 19.538}, "sites": [["Na", "6c", 0, 0, 0.2666], ["Mg", "3a", 0, 0, 0], ["P", "6c", 0, 0, 0.4188], ["O", "3b", 0, 0, 0.5], ["O", "18f", 0.0224, 0.4715, 0.27]], "relaxed_in": "r²SCAN", "before_relaxation": {"source": "a calculated one from the Alexandria database", "space_group": "R32", "cell": {"a": 5.376, "c": 19.751}, "sites": [["Na", "6c", 0, 0, 0.2631], ["Mg", "3a", 0, 0, 0], ["P", "6c", 0, 0, 0.419], ["O", "3b", 0, 0, 0.5], ["O", "18f", 0.023, 0.4646, 0.2693]]}}, "values": {"formation_energy_eV_per_atom": -2.512, "energy_above_hull_meV_per_atom": 85, "cohesive_energy_eV_per_atom": 5.06, "band_gap_eV": 5.08, "gap_is_direct": false, "least_direct_gap_eV": 5.1, "density_g_per_cm3": 2.53, "volume_Å3_per_atom": 13.35, "magnetic_order": "none", "dimensions_of_bonding": 3, "is_polar": false, "nearest_neighbours_Å": {"P–O": 1.51, "Mg–O": 2.07, "Na–O": 2.46}, "neighbours": {"Na": "9 O (3 at 2.46, 3 at 2.88 and 3 at 2.93 Å) and 1 P at 2.97 Å [3 more P at 3.10 Å]", "Mg": "6 O at 2.07 Å [MgO₆ octahedron, angles 85 to 101°]", "P": "4 O (3 at 1.51 and 1 at 1.59 Å) and 1 Na at 2.97 Å", "O1": "2 P at 1.59 Å (180° apart)", "O2": "1 P at 1.51 Å, 1 Mg at 2.07 Å and 3 Na (1 at 2.46, 1 at 2.88 and 1 at 2.93 Å)"}, "shortest_distances_of_other_pairs_Å": {"Na–Mg": 3.34}, "lowest_mixture_of_other_formulas": [{"formula": "Na4Mg3(PO4)2(P2O7)", "space_group": "Pna2_1", "share_of_atoms": 0.542, "formation_energy_eV_per_atom": -2.658, "structure_is_from": "the Materials Project"}, {"formula": "Na3Mg2P5O16", "space_group": "P2/c", "share_of_atoms": 0.271, "formation_energy_eV_per_atom": -2.568, "structure_is_from": "the Materials Project"}, {"formula": "Na5P3O10", "space_group": "C2/c", "share_of_atoms": 0.188, "formation_energy_eV_per_atom": -2.42, "structure_is_from": "the Materials Project"}], "energy_above_that_mixture_meV_per_atom": 77}, "notes_on_the_results": {"notes": ["Through its 9 O, Na shares faces with 3 Na, 3 Mg and 1 P, edges with 3 P, and corners with 6 Na. Through its 6 O, Mg shares faces with 6 Na, and corners with 6 P. Through its 4 O, P shares a face with 1 Na, edges with 3 Na, and corners with 3 Mg and 1 P (P–O–P 180°).", "The crystal lies 85 meV per atom above another structure of this formula, one built by analogy with a form of Na₂MnP₂O₇, in space group P-1. That structure has a formation energy of −2.596 eV per atom and 11.6 Å³ per atom, and is listed with 24 atoms in its primitive cell. On its own mesh of k-points, that structure's gap is 5.8 eV in r²SCAN.", "No moments survive from a start with parallel spins.", "The band gap is indirect, from the zone-boundary point k = (0.5, 0, 0.5) to Γ. The least direct gap lies at Γ. Here k is in the reciprocal axes of the conventional cell."]}, "run_times": {"relaxation_and_ground_state": ["The learned potential PET-MAD, first guess at the structure, which DFT may not use (12 atoms): 14 s on 4 vCPUs (AMD EPYC).", "r²SCAN single point, 2 runs (12 atoms): 14 s (245 k-points) and 16 s (108 k-points, spin-polarised) on 4 vCPUs (Intel Xeon).", "r²SCAN relaxation (12 atoms, 108 k-points, 6 steps): 19 s on 4 vCPUs (Intel Xeon).", "r²SCAN single point with band energies, 2 runs (12 atoms, 108 k-points): 12 s (bands at 51 k-points) and 16 s (bands at 19 k-points) on 4 vCPUs (Intel Xeon).", "Together these used 6.1 vCPU-minutes."]}}